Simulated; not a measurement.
{"formula": "Zr2Co5B4", "space_group": "Fmmm", "property": "plasma frequency and Fermi velocity", "method": {"name": "r²SCAN", "program": "The DFT code and BoltzTraP2 26.3.1", "known_error": "In our tests on 28 metals, its plasma frequencies missed the measured ones by 13% in the median and were mostly too high, most of all in the magnets Fe and FeSn, at 1.7 and 2.6 times the measured."}, "notes": ["BoltzTraP2 interpolated the bands from 818 irreducible k-points. The sums over the Fermi surface are at 300 K, without spin–orbit coupling. The plasma frequency is Drude's, unscreened. All electrons are taken to have one mean free path λ, which isn't calculated. Correlations that make electrons heavier are left out.", "The remaining notes are on the crystal's structure and ground state.", "r²SCAN puts the magnetic metals Cr, Fe and Co too low in energy beside many of their compounds, so one that has been made can seem unstable, most of all where that element is among its competing phases."], "structure": {"cell": {"a": 4.885, "b": 8.822, "c": 10.626}, "sites": [["Zr", "8i", 0, 0, 0.355], ["Co", "4a", 0, 0, 0], ["Co", "8e", 0.25, 0.25, 0], ["Co", "8f", 0.25, 0.25, 0.25], ["B", "16m", 0, 0.1447, 0.1374]], "relaxed_in": "r²SCAN", "starting_structure": "a calculated one from the Alexandria database"}, "values": {"plasma_frequency_eV": 3.18, "rms_fermi_velocity_1e5_m_per_s": 3.12, "resistivity_times_mean_free_path_1e-16_ohm_m2": 16.7, "lowest_plasma_frequency_eV": 2.91, "highest_plasma_frequency_eV": 3.43, "resistivity_times_mean_free_path_along_best_axis_1e-16_ohm_m2": 15.5, "resistivity_times_mean_free_path_along_worst_axis_1e-16_ohm_m2": 19.5}, "ground_state": {"method": "r²SCAN", "program": "dft", "energy_above_hull_meV_per_atom": 105, "magnetic_order": "none"}, "notes_on_the_results": {"notes": ["The plasma frequency is 3.43 eV along b, 3.17 along c and 2.91 along a, with a root mean square of 3.18. On their own k-mesh, these sums have 0.41 states per eV and atom at the Fermi level.", "The resistivity times λ is 15.5 × 10⁻¹⁶ Ω m² along b, 15.7 along c and 19.5 along a, with a harmonic mean of 16.7."]}, "run_times": {"this_property": ["r²SCAN single point with band energies, 5 runs (11 atoms, 8×8×8 k-mesh): from 11 s (bands at 120 k-points) to 19 s (bands at 320 k-points) on 16 vCPUs, summing to 80 s.", "BoltzTraP2, band interpolation and Boltzmann transport, 3 runs (11 atoms, 7 bands): from 3 s (120 irreducible k-points) to 6 s (818 irreducible k-points) on 4 vCPUs (Intel Xeon), summing to 13 s.", "Together these used 22 vCPU-minutes."]}}